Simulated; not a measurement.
{"material": "amorphous Al₀.₇Sm₀.₃O₁.₅ on SiGe", "family": "amorphous insulators on silicon, germanium and other cubic channels", "design": {"channel": "SiGe", "host": "Al", "guest": "Sm", "share": 0.3, "nitrogen": 0}, "what": "one periodic stack of amorphous Al₀.₇Sm₀.₃O₁.₅ and SiGe(001), with two interfaces", "formula": "Al35Sm15Ge44O91Si44", "method": "A stack is periodic, with two abrupt interfaces on SiGe(001), and has no native oxide, interlayer, hydrogen or fixed charge. The insulator has just enough extra anions to take the electrons of the faces' cut bonds. The channel is an unstrained, ordered cell of eight atoms, and not a random alloy. The insulator was melted and quenched between the faces by the learned potential PET-MAD, with every mass set to 25 u, under restraints that keep the channel whole, its back bonds free of anions, the anions apart and the film unpolarised. Then r²SCAN relaxed it for up to about eight steps at one k-point, with the channel's inner planes held, and lined up the two sides by the potentials at their atoms. The insulator's edges are medians over 6 cells of the glass alone, which PET-MAD quenched and r²SCAN relaxed. They are from PBE0 with 1/ε∞ of exact exchange, in one snapshot of PET-MAD's zero-point and 300 K vibrations. The channel's edges are HSE06's at r²SCAN's lattice, with the valence edge raised as spin–orbit coupling raises r²SCAN's. The code is our DFT code, but for the channel's lattice and spin–orbit shift and the glass's ε∞, which are VASP's.", "check_against_measurements": {"summary": "This method failed its check, against internal photoemission from one group on 12 channels and photoemission from seven groups on silicon. Between channels, a change in the insulator's conduction edge over the channel's valence edge was 0.68 eV off (root mean square), where 0.5 was allowed and predicting no change gives 0.70. A change of insulator was 0.69 eV off for electrons, against 0.64, and 0.87 for holes, against 0.92. Without silica, both were about twice as far off as predicting no change. Against internal photoemission, the conduction edges of insulators other than silica lay 0.5 eV too low on silicon, on average, and 0.5 eV too high on germanium. Barriers for holes were 0.7 eV too high on average, and Al₂O₃'s and HfO₂'s on silicon 0.9 to 2.3 eV too high. Nine of the alloy channels weren't compared, SiGe among them. The channel's gap, which the barrier for electrons subtracts, is unchecked, as are the density, the permittivity and the bonds.", "properties": {}}, "known_limit": "Where our DFT code holds a lanthanide's 4f shell in the core, it uses pslibrary's PAW files with an added f projector. That projector was set by agreement with VASP, so a repeat in VASP isn't wholly independent.", "caveats": ["The potential feels no long-range field, and it sets where the ions near the interface end up, and so the interface's dipole. Melting eight pairs again in r²SCAN moved their mean barriers by up to 0.7 eV, and the standard errors leave that out.", "A stack has a gap if r²SCAN gives it over 0.3 eV at its one k-point. The others are averaged in, and the mean is unsound if they are the majority.", "The learned potential treated Sm as Y. DFT has Sm with its 4f shell in the core, so the edges leave out any 4f levels.", "By our own rule, a cell is partly crystallised if its cations' strongest Bragg peak is over half a perfect crystal's. Glassy ones have 0.15 to 0.4 of it, and some lie between.", "The hybrid's gaps of these glasses can miss those of real films by about 2 eV either way. Silica's is 9.9 eV against a measured 8.9 (Afanas'ev and Stesmans, 2000)."], "this_stack": {"electron_barrier_ev": 2.239, "hole_barrier_ev": 3.464, "r2scan_gap_at_one_k_point_ev": 1.094}, "mean_of_all_stacks": {"electron_barrier_ev": 2.265, "hole_barrier_ev": 3.437, "percent_with_a_gap": 90.0}, "partly_crystallised": false, "strongest_bragg_peak_of_the_cations": 0.199, "mean_atom_of_the_channel_faces": {"bonds_to_insulator_anions": 2.062, "bonds_to_insulator_cations": 0.125, "bonds_along_the_face": 0.0, "share_with_under_four_bonds": 0.0}, "largest_force_left_ev_angstrom": 0.458, "quench_ps": 13.8, "structure_from_learned_potential": {"lattice_angstrom": [[11.106, 0.0, 0.0], [0.0, 11.106, 0.0], [0.0, 0.0, 30.504]], "sites_fractional": [["Si", 0.0379, 0.0146, 0.4586], ["Ge", 0.2283, 0.2452, 0.4549], ["Si", 0.008, 0.5074, 0.4559], ["Ge", 0.2381, 0.7205, 0.462], ["Si", 0.508, 0.9999, 0.4508], ["Ge", 0.716, 0.2258, 0.4546], ["Si", 0.5232, 0.5162, 0.4593], ["Ge", 0.7308, 0.7317, 0.4568], ["Si", 0.1109, 0.3745, 0.408], ["Ge", 0.3771, 0.1277, 0.4106], ["Si", 0.1272, 0.8685, 0.4133], ["Ge", 0.3817, 0.6197, 0.4126], ["Si", 0.6138, 0.3746, 0.4099], ["Ge", 0.8817, 0.1152, 0.4151], ["Si", 0.6226, 0.8702, 0.408], ["Ge", 0.8796, 0.6262, 0.4114], ["Si", 0.9958, 0.2441, 0.3648], ["Ge", 0.2479, 0.9982, 0.3659], ["Si", 0.0031, 0.7501, 0.3656], ["Ge", 0.2471, 0.4986, 0.3656], ["Si", 0.4991, 0.2494, 0.3638], ["Ge", 0.7498, 0.9989, 0.3654], ["Si", 0.4994, 0.7467, 0.3644], ["Ge", 0.7481, 0.4996, 0.3659], ["Si", 0.1223, 0.125, 0.3186], ["Ge", 0.3778, 0.375, 0.3186], ["Si", 0.1223, 0.625, 0.3186], ["Ge", 0.3778, 0.875, 0.3186], ["Si", 0.6223, 0.125, 0.3186], ["Ge", 0.8778, 0.375, 0.3186], ["Si", 0.6223, 0.625, 0.3186], ["Ge", 0.8778, 0.875, 0.3186], ["Si", 0.0027, 0.0, 0.2731], ["Ge", 0.2472, 0.25, 0.2731], ["Si", 0.0027, 0.5, 0.2731], ["Ge", 0.2472, 0.75, 0.2731], ["Si", 0.5027, 0.0, 0.2731], ["Ge", 0.7472, 0.25, 0.2731], ["Si", 0.5027, 0.5, 0.2731], ["Ge", 0.7472, 0.75, 0.2731], ["Si", 0.1223, 0.375, 0.2276], ["Ge", 0.3778, 0.125, 0.2276], ["Si", 0.1223, 0.875, 0.2276], ["Ge", 0.3778, 0.625, 0.2276], ["Si", 0.6223, 0.375, 0.2276], ["Ge", 0.8778, 0.125, 0.2276], ["Si", 0.6223, 0.875, 0.2276], ["Ge", 0.8778, 0.625, 0.2276], ["Si", 0.0027, 0.25, 0.182], ["Ge", 0.2472, 0.0, 0.182], ["Si", 0.0027, 0.75, 0.182], ["Ge", 0.2472, 0.5, 0.182], ["Si", 0.5027, 0.25, 0.182], ["Ge", 0.7472, 0.0, 0.182], ["Si", 0.5027, 0.75, 0.182], ["Ge", 0.7472, 0.5, 0.182], ["Si", 0.1223, 0.125, 0.1365], ["Ge", 0.3778, 0.375, 0.1365], ["Si", 0.1223, 0.625, 0.1365], ["Ge", 0.3778, 0.875, 0.1365], ["Si", 0.6223, 0.125, 0.1365], ["Ge", 0.8778, 0.375, 0.1365], ["Si", 0.6223, 0.625, 0.1365], ["Ge", 0.8778, 0.875, 0.1365], ["Si", 0.0054, 0.0037, 0.093], ["Ge", 0.2451, 0.2471, 0.0873], ["Si", 0.0111, 0.4963, 0.0902], ["Ge", 0.2503, 0.7444, 0.0912], ["Si", 0.5039, 0.0042, 0.0899], ["Ge", 0.75, 0.2436, 0.091], ["Si", 0.5014, 0.5019, 0.0908], ["Ge", 0.7471, 0.7496, 0.0906], ["Si", 0.1247, 0.3758, 0.0383], ["Ge", 0.3788, 0.1239, 0.0411], ["Si", 0.1326, 0.8818, 0.05], ["Ge", 0.3867, 0.6308, 0.0434], ["Si", 0.613, 0.3658, 0.0476], ["Ge", 0.9109, 0.1509, 0.0478], ["Si", 0.6293, 0.8834, 0.045], ["Ge", 0.8923, 0.6294, 0.048], ["Si", 0.9952, 0.2981, 0.9813], ["Ge", 0.2698, 0.9727, 0.9958], ["Si", 0.0074, 0.7736, 0.0049], ["Ge", 0.2825, 0.4828, 0.9943], ["Si", 0.4853, 0.2639, 0.9959], ["Ge", 0.794, 0.0005, 0.01], ["Si", 0.4935, 0.7749, 0.9998], ["Ge", 0.76, 0.4856, 0.0117], ["Al", 0.5416, 0.1425, 0.7477], ["O", 0.785, 0.3125, 0.8001], ["O", 0.4853, 0.4848, 0.7586], ["O", 0.522, 0.7584, 0.7403], ["Sm", 0.8521, 0.8085, 0.5695], ["Al", 0.418, 0.0263, 0.6703], ["O", 0.5671, 0.6905, 0.9671], ["O", 0.0863, 0.4111, 0.8449], ["Al", 0.9056, 0.2605, 0.768], ["O", 0.2332, 0.5327, 0.9399], ["Al", 0.8728, 0.9702, 0.7366], ["O", 0.2648, 0.7603, 0.8879], ["Al", 0.5815, 0.7593, 0.8435], ["O", 0.335, 0.6503, 0.7216], ["O", 0.9034, 0.3592, 0.7225], ["O", 0.6354, 0.6414, 0.8787], ["O", 0.5025, 0.1384, 0.8627], ["O", 0.0487, 0.2259, 0.7901], ["O", 0.7792, 0.7851, 0.5069], ["O", 0.2295, 0.9301, 0.5495], ["Al", 0.7416, 0.9685, 0.6617], ["Sm", 0.1135, 0.5784, 0.8074], ["Al", 0.4191, 0.6271, 0.7733], ["Al", 0.6873, 0.4998, 0.8556], ["O", 0.1049, 0.1915, 0.6723], ["O", 0.5584, 0.4351, 0.6671], ["O", 0.204, 0.0094, 0.946], ["O", 0.3367, 0.1231, 0.6346], ["O", 0.7944, 0.1178, 0.643], ["O", 0.3005, 0.3664, 0.7166], ["O", 0.7504, 0.5445, 0.9558], ["O", 0.0163, 0.4051, 0.9384], ["O", 0.8612, 0.7241, 0.9133], ["O", 0.2452, 0.3212, 0.8906], ["O", 0.5564, 0.0062, 0.7799], ["Al", 0.5091, 0.4265, 0.5584], ["O", 0.3917, 0.8681, 0.9809], ["O", 0.6355, 0.2162, 0.7102], ["Al", 0.9456, 0.5124, 0.7125], ["O", 0.955, 0.8989, 0.7788], ["Sm", 0.2433, 0.5102, 0.5301], ["O", 0.529, 0.6981, 0.6489], ["O", 0.9179, 0.6527, 0.8163], ["O", 0.4467, 0.0821, 0.54], ["O", 0.2992, 0.5327, 0.7976], ["O", 0.2361, 0.63, 0.6503], ["Al", 0.3489, 0.3994, 0.7709], ["O", 0.3948, 0.3691, 0.9739], ["O", 0.6947, 0.7813, 0.7993], ["O", 0.6349, 0.5075, 0.5714], ["O", 0.707, 0.0712, 0.562], ["Al", 0.6191, 0.8707, 0.759], ["O", 0.1588, 0.0032, 0.7438], ["O", 0.6141, 0.3646, 0.868], ["O", 0.1293, 0.5864, 0.4709], ["O", 0.3657, 0.4282, 0.5871], ["O", 0.2852, 0.2765, 0.8004], ["Al", 0.18, 0.6517, 0.7037], ["O", 0.8175, 0.5979, 0.7282], ["O", 0.5703, 0.9977, 0.651], ["O", 0.0932, 0.1393, 0.8666], ["O", 0.7153, 0.843, 0.6218], ["Al", 0.4373, 0.7476, 0.693], ["O", 0.7209, 0.9268, 0.7202], ["O", 0.9377, 0.4499, 0.4965], ["O", 0.5378, 0.2717, 0.5713], ["Sm", 0.2479, 0.7824, 0.6009], ["O", 0.7031, 0.2775, 0.51], ["Sm", 0.21, 0.1791, 0.7382], ["Al", 0.8609, 0.4451, 0.9322], ["Al", 0.1768, 0.0978, 0.6349], ["O", 0.9851, 0.4992, 0.6565], ["Al", 0.2998, 0.8101, 0.8362], ["O", 0.5537, 0.9046, 0.8621], ["O", 0.4328, 0.9082, 0.4816], ["O", 0.6918, 0.5386, 0.801], ["Al", 0.3869, 0.934, 0.5359], ["Sm", 0.8163, 0.4116, 0.5516], ["O", 0.4434, 0.8453, 0.5795], ["Al", 0.0885, 0.0097, 0.5534], ["Sm", 0.6328, 0.0401, 0.9091], ["O", 0.5361, 0.1991, 0.9517], ["O", 0.8614, 0.1107, 0.7598], ["O", 0.0164, 0.7576, 0.6203], ["O", 0.288, 0.7047, 0.5173], ["Sm", 0.9398, 0.2889, 0.6512], ["O", 0.1192, 0.5701, 0.5749], ["O", 0.3254, 0.9601, 0.8258], ["Sm", 0.3688, 0.474, 0.6642], ["Al", 0.4691, 0.009, 0.8308], ["Al", 0.1376, 0.4391, 0.8998], ["O", 0.4078, 0.1061, 0.7196], ["O", 0.8574, 0.6021, 0.5876], ["Al", 0.155, 0.2671, 0.8371], ["Al", 0.9202, 0.6329, 0.8729], ["Al", 0.1759, 0.6803, 0.9215], ["O", 0.0233, 0.1763, 0.9567], ["O", 0.1482, 0.1403, 0.5797], ["Al", 0.856, 0.8863, 0.9297], ["O", 0.7526, 0.1215, 0.8575], ["O", 0.603, 0.1016, 0.4743], ["Al", 0.5983, 0.1519, 0.5345], ["Al", 0.5488, 0.8478, 0.6225], ["O", 0.6978, 0.8564, 0.9272], ["O", 0.132, 0.122, 0.4716], ["Sm", 0.6891, 0.5647, 0.6351], ["O", 0.9483, 0.9867, 0.5835], ["O", 0.0978, 0.7864, 0.7089], ["O", 0.0842, 0.5571, 0.7356], ["O", 0.9016, 0.868, 0.9872], ["Al", 0.7883, 0.6525, 0.7827], ["O", 0.4389, 0.723, 0.82], ["O", 0.0926, 0.7265, 0.9666], ["O", 0.183, 0.7689, 0.7974], ["O", 0.4599, 0.4657, 0.5043], ["O", 0.0728, 0.6023, 0.8862], ["Al", 0.6678, 0.2399, 0.8319], ["Al", 0.0048, 0.5987, 0.6115], ["O", 0.6314, 0.6078, 0.4717], ["Sm", 0.9377, 0.059, 0.831], ["O", 0.9076, 0.2507, 0.5794], ["Al", 0.8433, 0.1068, 0.5856], ["Al", 0.037, 0.8656, 0.6625], ["O", 0.9087, 0.939, 0.681], ["Al", 0.0793, 0.07, 0.9186], ["O", 0.7871, 0.0449, 0.9549], ["O", 0.3791, 0.8718, 0.6658], ["O", 0.7696, 0.3807, 0.6319], ["Sm", 0.33, 0.2176, 0.5673], ["Sm", 0.4351, 0.295, 0.8954], ["Sm", 0.6298, 0.2485, 0.6416], ["Al", 0.6936, 0.6956, 0.9307], ["O", 0.2568, 0.3115, 0.5072], ["O", 0.8479, 0.3529, 0.9814], ["O", 0.1549, 0.9422, 0.637], ["O", 0.965, 0.9645, 0.8988], ["O", 0.8366, 0.4928, 0.8791], ["O", 0.0081, 0.9579, 0.5057], ["Al", 0.1072, 0.868, 0.7612], ["O", 0.558, 0.2543, 0.7883], ["Sm", 0.6576, 0.3972, 0.7468]]}, "structure_after_r2scan": {"lattice_angstrom": [[11.106, 0.0, 0.0], [0.0, 11.106, 0.0], [0.0, 0.0, 30.504]], "sites_fractional": [["Si", 0.0333, 0.0163, 0.4577], ["Ge", 0.2242, 0.2442, 0.4506], ["Si", 0.0104, 0.5122, 0.4526], ["Ge", 0.2371, 0.7285, 0.4589], ["Si", 0.5069, 0.0008, 0.4486], ["Ge", 0.7155, 0.2251, 0.4504], ["Si", 0.5223, 0.518, 0.4562], ["Ge", 0.726, 0.7342, 0.4522], ["Si", 0.1097, 0.3755, 0.4057], ["Ge", 0.3752, 0.129, 0.4094], ["Si", 0.1235, 0.872, 0.4123], ["Ge", 0.3804, 0.6237, 0.4113], ["Si", 0.6122, 0.3737, 0.4081], ["Ge", 0.8801, 0.1163, 0.4141], ["Si", 0.6193, 0.8714, 0.4055], ["Ge", 0.8763, 0.6279, 0.4097], ["Si", 0.9946, 0.2438, 0.3636], ["Ge", 0.2469, 0.9978, 0.365], ["Si", 0.0026, 0.7503, 0.3645], ["Ge", 0.2476, 0.4994, 0.3644], ["Si", 0.4979, 0.2488, 0.3625], ["Ge", 0.7497, 0.9988, 0.3642], ["Si", 0.4981, 0.7467, 0.3627], ["Ge", 0.7473, 0.4984, 0.3646], ["Si", 0.1223, 0.125, 0.3186], ["Ge", 0.3778, 0.375, 0.3186], ["Si", 0.1223, 0.625, 0.3186], ["Ge", 0.3778, 0.875, 0.3186], ["Si", 0.6223, 0.125, 0.3186], ["Ge", 0.8778, 0.375, 0.3186], ["Si", 0.6223, 0.625, 0.3186], ["Ge", 0.8778, 0.875, 0.3186], ["Si", 0.0027, 0.0, 0.2731], ["Ge", 0.2472, 0.25, 0.2731], ["Si", 0.0027, 0.5, 0.2731], ["Ge", 0.2472, 0.75, 0.2731], ["Si", 0.5027, 0.0, 0.2731], ["Ge", 0.7472, 0.25, 0.2731], ["Si", 0.5027, 0.5, 0.2731], ["Ge", 0.7472, 0.75, 0.2731], ["Si", 0.1223, 0.375, 0.2276], ["Ge", 0.3778, 0.125, 0.2276], ["Si", 0.1223, 0.875, 0.2276], ["Ge", 0.3778, 0.625, 0.2276], ["Si", 0.6223, 0.375, 0.2276], ["Ge", 0.8778, 0.125, 0.2276], ["Si", 0.6223, 0.875, 0.2276], ["Ge", 0.8778, 0.625, 0.2276], ["Si", 0.0027, 0.25, 0.182], ["Ge", 0.2472, 0.0, 0.182], ["Si", 0.0027, 0.75, 0.182], ["Ge", 0.2472, 0.5, 0.182], ["Si", 0.5027, 0.25, 0.182], ["Ge", 0.7472, 0.0, 0.182], ["Si", 0.5027, 0.75, 0.182], ["Ge", 0.7472, 0.5, 0.182], ["Si", 0.1223, 0.125, 0.1365], ["Ge", 0.3778, 0.375, 0.1365], ["Si", 0.1223, 0.625, 0.1365], ["Ge", 0.3778, 0.875, 0.1365], ["Si", 0.6223, 0.125, 0.1365], ["Ge", 0.8778, 0.375, 0.1365], ["Si", 0.6223, 0.625, 0.1365], ["Ge", 0.8778, 0.875, 0.1365], ["Si", 0.0039, 0.0061, 0.0932], ["Ge", 0.2431, 0.2486, 0.0875], ["Si", 0.009, 0.4974, 0.0905], ["Ge", 0.2504, 0.7449, 0.0917], ["Si", 0.5036, 0.0044, 0.09], ["Ge", 0.7486, 0.2454, 0.091], ["Si", 0.4996, 0.5025, 0.0908], ["Ge", 0.7469, 0.7501, 0.0905], ["Si", 0.1212, 0.3775, 0.0384], ["Ge", 0.3768, 0.1248, 0.0414], ["Si", 0.131, 0.8824, 0.0512], ["Ge", 0.3868, 0.6338, 0.0431], ["Si", 0.6107, 0.3663, 0.0469], ["Ge", 0.9087, 0.1525, 0.0469], ["Si", 0.6284, 0.8838, 0.0445], ["Ge", 0.891, 0.6291, 0.0471], ["Si", 0.9886, 0.3011, 0.9828], ["Ge", 0.2668, 0.9735, 0.997], ["Si", 0.0069, 0.7742, 0.006], ["Ge", 0.2778, 0.4883, 0.996], ["Si", 0.4788, 0.2683, 0.9961], ["Ge", 0.7959, 0.9983, 0.0105], ["Si", 0.4919, 0.7782, 0.9991], ["Ge", 0.7558, 0.4877, 0.0116], ["Al", 0.5236, 0.1632, 0.7465], ["O", 0.7561, 0.304, 0.7945], ["O", 0.4792, 0.5164, 0.7451], ["O", 0.5075, 0.7847, 0.7411], ["Sm", 0.8394, 0.8269, 0.5656], ["Al", 0.4168, 0.04, 0.669], ["O", 0.5637, 0.6975, 0.9646], ["O", 0.0748, 0.4168, 0.8496], ["Al", 0.8896, 0.2634, 0.767], ["O", 0.2336, 0.5417, 0.9415], ["Al", 0.8619, 0.9691, 0.7328], ["O", 0.2636, 0.7725, 0.8884], ["Al", 0.579, 0.7697, 0.8424], ["O", 0.3162, 0.6753, 0.727], ["O", 0.8955, 0.3703, 0.723], ["O", 0.6355, 0.652, 0.8772], ["O", 0.5186, 0.1591, 0.8561], ["O", 0.0304, 0.2427, 0.7938], ["O", 0.7721, 0.794, 0.5014], ["O", 0.2319, 0.9516, 0.5468], ["Al", 0.7311, 0.9756, 0.6589], ["Sm", 0.124, 0.5716, 0.8069], ["Al", 0.4133, 0.6384, 0.774], ["Al", 0.6886, 0.5116, 0.8538], ["O", 0.1037, 0.1892, 0.6746], ["O", 0.5658, 0.4392, 0.6656], ["O", 0.2024, 0.0149, 0.9475], ["O", 0.3357, 0.1348, 0.6336], ["O", 0.7909, 0.1231, 0.6399], ["O", 0.3011, 0.3647, 0.7217], ["O", 0.7456, 0.5487, 0.9558], ["O", 0.0103, 0.4169, 0.9418], ["O", 0.8614, 0.7261, 0.9133], ["O", 0.2331, 0.3295, 0.895], ["O", 0.5582, 0.0311, 0.7794], ["Al", 0.5046, 0.4346, 0.5556], ["O", 0.3879, 0.8703, 0.9809], ["O", 0.6272, 0.2223, 0.71], ["Al", 0.9393, 0.5231, 0.7116], ["O", 0.9252, 0.8731, 0.7724], ["Sm", 0.2331, 0.5103, 0.5266], ["O", 0.5117, 0.7005, 0.6521], ["O", 0.9188, 0.6556, 0.8166], ["O", 0.4574, 0.0831, 0.5383], ["O", 0.3213, 0.5246, 0.8025], ["O", 0.236, 0.6428, 0.6521], ["Al", 0.3699, 0.3883, 0.7742], ["O", 0.3888, 0.3749, 0.9756], ["O", 0.6876, 0.7943, 0.7976], ["O", 0.626, 0.5212, 0.569], ["O", 0.7149, 0.0677, 0.5572], ["Al", 0.6124, 0.8894, 0.7583], ["O", 0.1149, 0.0115, 0.765], ["O", 0.6136, 0.3775, 0.866], ["O", 0.1289, 0.5972, 0.4648], ["O", 0.3628, 0.4303, 0.5832], ["O", 0.2738, 0.2823, 0.8057], ["Al", 0.1708, 0.668, 0.7029], ["O", 0.8138, 0.6107, 0.7271], ["O", 0.566, 0.0153, 0.6477], ["O", 0.1005, 0.1404, 0.8674], ["O", 0.6983, 0.8444, 0.6222], ["Al", 0.4219, 0.762, 0.6951], ["O", 0.7091, 0.9379, 0.7169], ["O", 0.9574, 0.4579, 0.4971], ["O", 0.5445, 0.2797, 0.5652], ["Sm", 0.2352, 0.7764, 0.5943], ["O", 0.7083, 0.2761, 0.5054], ["Sm", 0.196, 0.1805, 0.7437], ["Al", 0.8556, 0.4503, 0.9326], ["Al", 0.1768, 0.1061, 0.6345], ["O", 0.976, 0.5133, 0.6552], ["Al", 0.2962, 0.8235, 0.8366], ["O", 0.5555, 0.9165, 0.8607], ["O", 0.4328, 0.9108, 0.4803], ["O", 0.6935, 0.5531, 0.7995], ["Al", 0.3895, 0.9391, 0.5347], ["Sm", 0.811, 0.4212, 0.5485], ["O", 0.4398, 0.8461, 0.5775], ["Al", 0.0878, 0.0231, 0.5523], ["Sm", 0.6377, 0.0501, 0.9109], ["O", 0.5278, 0.2067, 0.951], ["O", 0.8677, 0.1111, 0.755], ["O", 0.0126, 0.7678, 0.6189], ["O", 0.2759, 0.7147, 0.5155], ["Sm", 0.941, 0.2959, 0.6491], ["O", 0.1194, 0.5879, 0.5759], ["O", 0.3299, 0.9724, 0.8261], ["Sm", 0.3749, 0.488, 0.6729], ["Al", 0.4732, 0.022, 0.8297], ["Al", 0.1303, 0.4502, 0.9036], ["O", 0.3945, 0.1063, 0.72], ["O", 0.8545, 0.6158, 0.5838], ["Al", 0.1461, 0.2759, 0.8415], ["Al", 0.9232, 0.6365, 0.8729], ["Al", 0.1781, 0.6899, 0.9224], ["O", 0.021, 0.1856, 0.9549], ["O", 0.1407, 0.154, 0.5806], ["Al", 0.8596, 0.8892, 0.9298], ["O", 0.7586, 0.1313, 0.8585], ["O", 0.6048, 0.1017, 0.4708], ["Al", 0.6053, 0.1536, 0.531], ["Al", 0.5301, 0.8537, 0.6247], ["O", 0.7006, 0.8616, 0.9269], ["O", 0.1299, 0.1226, 0.4697], ["Sm", 0.6866, 0.5831, 0.6333], ["O", 0.9516, 0.9971, 0.5839], ["O", 0.0942, 0.8055, 0.7077], ["O", 0.0784, 0.5693, 0.7337], ["O", 0.9001, 0.8669, 0.9881], ["Al", 0.7915, 0.6716, 0.7818], ["O", 0.4339, 0.7335, 0.8207], ["O", 0.0934, 0.7336, 0.9671], ["O", 0.1752, 0.7751, 0.7999], ["O", 0.4569, 0.471, 0.5011], ["O", 0.0757, 0.6104, 0.8873], ["Al", 0.661, 0.2426, 0.8354], ["Al", 0.9969, 0.6114, 0.6099], ["O", 0.6333, 0.6064, 0.4685], ["Sm", 0.9574, 0.0541, 0.8252], ["O", 0.9059, 0.2564, 0.5761], ["Al", 0.8442, 0.1138, 0.5834], ["Al", 0.0316, 0.878, 0.6595], ["O", 0.898, 0.9421, 0.6771], ["Al", 0.078, 0.0741, 0.9192], ["O", 0.7979, 0.0461, 0.9556], ["O", 0.3846, 0.8857, 0.6631], ["O", 0.7691, 0.3904, 0.627], ["Sm", 0.331, 0.2204, 0.5636], ["Sm", 0.4266, 0.3109, 0.8936], ["Sm", 0.6238, 0.2531, 0.6386], ["Al", 0.6936, 0.7016, 0.9298], ["O", 0.2539, 0.3114, 0.5021], ["O", 0.8401, 0.3536, 0.9811], ["O", 0.1544, 0.951, 0.6361], ["O", 0.9704, 0.9644, 0.8989], ["O", 0.8351, 0.4981, 0.8791], ["O", 0.0038, 0.9646, 0.5058], ["Al", 0.0847, 0.8608, 0.7634], ["O", 0.5077, 0.2944, 0.7803], ["Sm", 0.6543, 0.4182, 0.7411]]}, "definitions": "The barrier for holes is the channel's valence edge less the insulator's, and that for electrons is the insulator's conduction edge less the channel's. By our own rule, the glass's valence edge passes over one filled level for every 20 anions, which in oxides usually puts it 0.2 to 0.7 eV under the highest, and with nitrogen can put it further. Its conduction edge passes over up to as many empty levels that are spread over fewer than ten atoms.", "run_times": ["r²SCAN and HSE06 on the channel's crystal in our DFT code (8 atoms): 40 s on 16 vCPUs (AMD EPYC).", "melt, quench and vibrations of the glass with PET-MAD, 6 runs (115 atoms): 1,391 to 3,081 s each on 4 vCPUs (AMD EPYC, Intel Xeon).", "r²SCAN relaxation of the glass in our DFT code, 6 runs (115 atoms): 122 to 533 s each on 16 vCPUs (AMD EPYC, Intel Xeon).", "levels of the glass in our DFT code, once with HSE06 and twice with dielectric-dependent PBE0, 6 runs (115 atoms): 347 to 653 s each on 16 vCPUs (Intel Xeon).", "melt and quench of the insulator on the channel with PET-MAD, 10 runs (229 atoms): 768 to 1,662 s each on 16 vCPUs (AMD EPYC, Intel Xeon).", "r²SCAN relaxation of the stack in our DFT code, 10 runs (229 atoms): 138 to 386 s each on 16 vCPUs (AMD EPYC, Intel Xeon)."]}